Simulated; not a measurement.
{"formula": "Ba3Cu2Si4", "space_group": "C2/m", "property": "relaxed structure and formation energy", "method": {"name": "r²SCAN", "program": "dft", "known_error": "On alloys and other crystals with few anions or none in our tests, it missed measured formation enthalpies by 0.05 eV per atom and volumes by 1.5% on average. Its competing phases and elements may have used any of our builds. Put on one zero, their energies agreed within 0.13 meV per atom in nine of ten, but about one magnetic run in fifty ended in another state."}, "notes": ["A learned potential took the relaxation's first steps, and DFT finished it. No distortion of lower symmetry was looked for, except any that an order of spins or orbitals brings, so the crystal may be unstable against one.", "The hull is built from a list of measured and predicted phases of these elements, in the same method. Most of those were relaxed by a learned potential and then loosely by DFT, which in a few left the potential's cell as it was.", "In our tests the cohesive energies of 22 transition metals missed by 0.4 eV per atom on average, and a compound carries its elements' errors in proportion.", "The states at the Fermi level are averaged over about 0.1 eV.", "A label such as Ba1 counts that element's sites, in the structure's order.", "The formation energy is relative to bcc Ba, fcc Cu and diamond Si.", "Our list of phases has no other structure of this formula, so none was compared."], "structure": {"cell": {"a": 12.466, "b": 4.121, "c": 8.859, "beta": 91.48}, "sites": [["Ba", "2a", 0, 0, 0], ["Ba", "4i", 0.3338, 0, 0.3358], ["Cu", "4i", 0.3906, 0, 0.7217], ["Si", "4i", 0.0527, 0, 0.3893], ["Si", "4i", 0.2807, 0, 0.938]], "relaxed_in": "r²SCAN", "before_relaxation": {"source": "a calculated one from the Alexandria database", "space_group": "C2/m", "cell": {"a": 12.5, "b": 4.14, "c": 8.911, "beta": 91.79}, "sites": [["Ba", "2a", 0, 0, 0], ["Ba", "4i", 0.3334, 0, 0.3345], ["Cu", "4i", 0.3903, 0, 0.7221], ["Si", "4i", 0.0523, 0, 0.39], ["Si", "4i", 0.28, 0, 0.9386]]}}, "values": {"formation_energy_eV_per_atom": -0.42, "energy_above_hull_meV_per_atom": 38, "cohesive_energy_eV_per_atom": 4.04, "band_gap_eV": 0.0, "states_at_fermi_level_per_eV_per_atom": 0.64, "unenhanced_sommerfeld_coefficient_mJ_per_K2_per_mol_of_atoms": 1.51, "density_g_per_cm3": 4.76, "volume_Å3_per_atom": 25.27, "magnetic_order": "none", "dimensions_of_bonding": 3, "is_polar": false, "nearest_neighbours_Å": {"Cu–Si": 2.38, "Si–Si": 2.39, "Ba–Si": 3.44}, "neighbours": {"Ba1": "8 Si (4 at 3.46, 2 at 3.49 and 2 at 3.56 Å), 4 Cu at 3.47 Å and 6 Ba (2 at 4.12 and 4 at 4.21 Å)", "Ba2": "8 Si at 3.44 to 3.57 Å, 4 Cu (1 at 3.47, 1 at 3.49 and 2 at 3.50 Å) and 6 Ba (2 at 4.12, 2 at 4.17 and 2 at 4.21 Å)", "Cu": "3 Si (1 at 2.38 and 2 at 2.40 Å) and 6 Ba (3 at 3.47, 1 at 3.49 and 2 at 3.50 Å)", "Si1": "1 Si at 2.39 Å, 2 Cu at 2.40 Å and 6 Ba at 3.44 to 3.55 Å", "Si2": "1 Cu at 2.38 Å, 2 Si at 2.47 Å and 6 Ba (4 at 3.46, 1 at 3.56 and 1 at 3.57 Å)"}, "lowest_mixture_of_other_formulas": [{"formula": "Ba2CuSi3", "space_group": "Fddd", "share_of_atoms": 0.741, "formation_energy_eV_per_atom": -0.499, "structure_is_by_analogy": true}, {"formula": "BaCu2Si", "space_group": "P6_3/mmc", "share_of_atoms": 0.198, "formation_energy_eV_per_atom": -0.295, "structure_is_from": "Alexandria"}, {"formula": "Ba3Si2", "space_group": "P4_32_12", "share_of_atoms": 0.062, "formation_energy_eV_per_atom": -0.484, "structure_is_by_analogy": true}], "energy_above_that_mixture_meV_per_atom": 38}, "notes_on_the_results": {"notes": ["The relaxed crystal is itself among the listed phases, one from Alexandria.", "No moments survive from a start with parallel spins."]}, "run_times": {"relaxation_and_ground_state": ["The learned potential PET-MAD, first guess at the structure, which DFT may not use (9 atoms): 11 s on 4 vCPUs (AMD EPYC).", "r²SCAN single point, 2 runs (9 atoms): 10 s (144 k-points, light settings) and 17 s (48 k-points, spin-polarised) on 4 vCPUs (AMD EPYC).", "r²SCAN single point, 2 runs (9 atoms): 8 s (144 k-points, spin-polarised, light settings) and 9 s (384 k-points) on 16 vCPUs (AMD EPYC).", "r²SCAN relaxation, 2 runs (9 atoms): 15 s (162 k-points, 5 steps) and 16 s (384 k-points, 4 steps) on 16 vCPUs (AMD EPYC).", "r²SCAN single point with band energies (9 atoms, 240 k-points, bands at 277 k-points): 15 s on 16 vCPUs (AMD EPYC).", "Together these used 19 vCPU-minutes."]}}